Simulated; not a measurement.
{"formula": "Na2Si3O7·H2O", "space_group": "P2_1/c", "property": "effective masses", "method": {"name": "r²SCAN without spin–orbit coupling or phonons, as the bare bands' conductivity masses, averaged over each edge's carriers at 300 K", "program": "The DFT code and BoltzTraP2 26.3.1", "known_error": "We have no test on bands as narrow as its holes', whose masses depend strongly on the functional, and whose real carriers often hop as small polarons, while in our tests the electrons' masses of 12 semiconductors were 8% off HSE06's."}, "notes": ["A carrier's mass is the harmonic mean over directions.", "The distance to the next band is the least at one k-point, among the states within 0.1 eV of the edge.", "A density-of-states mass gives the effective density of states at 300 K, and can lie under the conductivity mass where a band isn't parabolic.", "Values are capped at 50 mₑ. A heavier mass is only rough, and the interpolation's noise can make it far too light.", "Coordinates of k are in the reciprocal axes of the conventional cell.", "The remaining notes are on the crystal's structure and ground state.", "The gap in r²SCAN is typically 20 to 30% too narrow, by our tests."], "caution": "Some of these results are doubtful; see the notes after them.", "structure": {"cell": {"a": 7.302, "b": 12.73, "c": 9.066, "beta": 119.16}, "sites": [["Na", "4e", 0.1471, 0.1684, 0.4946], ["Na", "4e", 0.2955, 0.5777, 0.9643], ["H", "4e", 0.1951, 0.0935, 0.8221], ["H", "4e", 0.1526, 0.0004, 0.6996], ["Si", "4e", 0.2211, 0.6305, 0.5635], ["Si", "4e", 0.2555, 0.1028, 0.179], ["Si", "4e", 0.3571, 0.696, 0.3103], ["O", "4e", 0.0232, 0.1565, 0.0625], ["O", "4e", 0.1138, 0.0756, 0.7044], ["O", "4e", 0.2054, 0.6172, 0.1699], ["O", "4e", 0.2599, 0.5056, 0.5814], ["O", "4e", 0.2912, 0.6805, 0.7489], ["O", "4e", 0.3217, 0.0869, 0.3701], ["O", "4e", 0.3581, 0.6878, 0.4909], ["O", "4e", 0.3959, 0.1874, 0.1392]], "relaxed_in": "r²SCAN", "starting_structure": "a measured one from the Crystallography Open Database"}, "values": {"electron_mass_mₑ": 0.52, "electron_masses_by_direction_mₑ": {"at 18° from the normal to the ab plane": 0.53, "across that direction": 0.52}, "electron_density_of_states_mass_mₑ": 0.52, "effective_density_of_conduction_states_at_300_K_per_cm3": 9.5e+18, "conduction_bottom_at": "Γ", "distance_to_the_next_conduction_band_eV": 0.84, "hole_mass_mₑ": "over 50", "hole_masses_by_direction_mₑ": {"at 7° from c": 45, "along b": "over 50", "at 7° from the normal to the bc plane": "over 50"}, "hole_density_of_states_mass_mₑ": 20, "effective_density_of_valence_states_at_300_K_per_cm3": 2.3e+21, "valence_top_at": "near k = (0.25, 0.01, −0.37)", "distance_to_the_next_valence_band_eV": 0.0}, "ground_state": {"method": "r²SCAN", "program": "dft", "energy_above_hull_meV_per_atom": 5, "magnetic_order": "none"}, "notes_on_the_results": {"notes": ["Holes, whose edge lies at a point near k = (0.25, 0.01, −0.37): 45.2 mₑ at 7° from c, 53 along b and 65 at 7° from the normal to the bc plane, with a harmonic mean of 53. Their density-of-states mass, with all bands and valleys, is 20.0 mₑ. At the edge's own wavevector, the next band lies 0.05 eV lower. Among the states within 0.1 eV of the edge, that vertical distance falls to zero.", "A check of the slopes at some points suggests that the interpolation makes the holes about 13% too heavy."]}, "run_times": {"this_property": ["r²SCAN single point with band energies, 7 runs (60 atoms, 12 k-points): from 9 s (bands at 1 k-point) to 1.7 min (bands at 320 k-points) on 16 vCPUs (AMD EPYC), summing to 6.6 min.", "BoltzTraP2, band interpolation and Boltzmann transport (60 atoms, 18 bands, 331 irreducible k-points): 13 s on 4 vCPUs (AMD EPYC).", "Together these used 1.8 vCPU-hours."]}}